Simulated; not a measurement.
{"formula": "Ba2MgBiSb", "space_group": "Cmc2_1", "property": "orbital make-up of the electronic states", "method": {"name": "r²SCAN+rVV10, with Löwdin's projections of the states", "program": "our DFT code", "known_error": "In our tests on 61 crystals, our DFT code and VASP agreed within 0.05 eV on a centre and 1 point on a share nine times in ten, but another choice of orbitals often changes a share by 10 to 60% of itself, and typically moves a centre by 0.1 eV, or by 0.3 for an early metal's d and 0.7 for a metal's p."}, "notes": ["Our DFT code projects the states on free atoms' orbitals, made orthogonal by Löwdin's method, and our own script averages over energy, so counts and shares are approximate.", "A shell's centre is the mean energy of the middle 80% of its filled states, over all its element's atoms, and its marks are the means around their 10% and 90% points. Its count includes its share of the bonds, so a formally empty shell has one too.", "Energies are from the valence-band top, and states are counted down to −17 eV. A shell may have gaps between its marks, so its centre is a mean and needn't be a level. Weight in a distant band can pull a mark far out, and the centre too.", "The shares of the highest filled and the lowest empty state are means over any states that are degenerate with them. Those within 0.3 eV can differ, since a flatter band nearby can outweigh that state.", "The rest of the states lies in shells that aren't named, such as most elements' outer s, or in no orbital, as between the atoms. Most metals' empty p shells aren't projected on, so their neighbours' counts and shares take in part of that weight.", "The empty d shell of Ba is projected on for the shares, and not for the counts.", "The d shell of Ba is wide enough to take in part of the neighbours' states, so its weight in the filled states can be too high.", "These states are calculated without spin–orbit coupling, which would split Ba 5p, Bi 6p and Sb 5p, and could mix or swap the make-up of the band edges.", "The remaining notes are on the crystal's structure and ground state.", "The ground state's two gaps alone don't show whether spin–orbit coupling has inverted the bands.", "Without spin–orbit coupling, the gap in r²SCAN+rVV10 of a compound of Pb, Bi or Po can be far wider than the real one, as it is in PbTe and Bi₂Te₃.", "With spin–orbit coupling a gap in r²SCAN+rVV10 is usually too narrow, unless the bands are inverted, so it needn't be nearer the real one than the gap without."], "structure": {"cell": {"a": 4.957, "b": 18.597, "c": 8.423}, "sites": [["Ba", "4a", 0, 0.033, 0], ["Ba", "4a", 0, 0.2022, 0.3171], ["Mg", "4a", 0, 0.4085, 0.145], ["Bi", "4a", 0, 0.1693, 0.7258], ["Sb", "4a", 0, 0.44, 0.7946]], "relaxed_in": "r²SCAN+rVV10", "starting_structure": "a calculated one from the Open Quantum Materials Database"}, "values": {"filled_shells": {"Ba 5p": {"electrons_per_atom": 6.0, "centre_eV": -13.46, "lower_mark_eV": -13.7, "upper_mark_eV": -13.1}, "Bi 6s": {"electrons_per_atom": 1.8, "centre_eV": -9.79, "lower_mark_eV": -10.3, "upper_mark_eV": -9.4}, "Bi 6p": {"electrons_per_atom": 4.9, "centre_eV": -1.2, "lower_mark_eV": -2.7, "upper_mark_eV": -0.5}, "Sb 5s": {"electrons_per_atom": 1.8, "centre_eV": -8.13, "lower_mark_eV": -8.5, "upper_mark_eV": -7.4}, "Sb 5p": {"electrons_per_atom": 4.9, "centre_eV": -1.25, "lower_mark_eV": -2.7, "upper_mark_eV": -0.5}}, "shares_within_0.3_eV_of_the_valence_band_top_percent": {"Sb 5p": 49, "Bi 6p": 32, "Ba 5d": 15, "the rest": 4}, "shares_within_0.3_eV_of_the_conduction_band_bottom_percent": {"Ba 5d": 76, "Sb 5p": 5, "Bi 6p": 3, "Bi 6s": 1, "Sb 5s": 1, "the rest": 14}, "shares_of_the_highest_filled_state_percent": {"Sb 5p": 61, "Bi 6p": 25, "Ba 5d": 11, "the rest": 3}, "shares_of_the_lowest_empty_state_percent": {"Ba 5d": 82, "Sb 5p": 3, "Bi 6p": 2, "the rest": 12}}, "ground_state": {"method": "r²SCAN+rVV10", "program": "our DFT code", "energy_above_hull_meV_per_atom": 5, "magnetic_order": "none"}, "notes_on_the_results": {"notes": ["The highest energy at which Ba 5p holds most of the states is −13.08 eV, and the next band begins 3.00 eV above that."]}, "run_times": {"this_property": ["Our DFT code, r²SCAN+rVV10 single point with density of states, 2 runs (10 atoms, 144 k-points, 1,008-point k-mesh for the density of states): 88 to 94 s each on 16 vCPUs (AMD EPYC).", "Of these, the runs added for the analysis of the shells (methods run: r²SCAN+rVV10) used 23 vCPU-minutes.", "Of these, the runs added for the analysis of the band edges (methods run: r²SCAN+rVV10) used 25 vCPU-minutes.", "A calculation may also rest on runs that weren't added for it."]}}